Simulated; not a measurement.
{"formula": "PaIBr6", "space_group": "C2/m", "property": "band gap", "method": {"name": "HSE06, without phonons or spin–orbit coupling, but for the values that name the coupling", "program": "dft", "known_error": "In our three tests on gaps that end in an empty f level, HSE06 without spin–orbit coupling lay 0 to 1.1 eV above the measured optical gap."}, "notes": ["HSE06's band edges were sought on its k-mesh, at points where the ground state's bands lie at or near their edges, and where its own levels pointed to a narrower gap. So a place that symmetry doesn't fix is usually taken from those bands, and is only rough.", "The change that spin–orbit coupling makes to the gap is from HSE06 made self-consistent with it.", "Coordinates of k are in the reciprocal axes of the conventional cell.", "The remaining notes are on the crystal's structure and ground state.", "Few compounds of Pa have been made, so a missing competing phase is likelier than usual."], "structure": {"cell": {"a": 6.973, "b": 11.358, "c": 8.564, "beta": 110.77}, "sites": [["Pa", "2a", 0, 0, 0], ["I", "2d", 0, 0.5, 0.5], ["Br", "4i", 0.4329, 0, 0.1689], ["Br", "8j", 0.0459, 0.1639, 0.7938]], "relaxed_in": "r²SCAN+rVV10", "starting_structure": "a calculated one from the Alexandria database"}, "values": {"band_gap_eV": 2.6, "gap_type": "direct", "valence_top_at": "near k = (0.61, 0, −0.53)", "conduction_bottom_at": "near k = (0.61, 0, −0.53)", "least_direct_gap_eV": 2.6, "band_gap_with_spin_orbit_eV": 2.44, "least_direct_gap_with_spin_orbit_eV": 2.44}, "ground_state": {"method": "r²SCAN+rVV10", "program": "dft", "energy_above_hull_meV_per_atom": 38, "band_gap_eV": 1.72, "band_gap_with_spin_orbit_eV": 1.53, "magnetic_order": "none"}, "notes_on_the_results": {"notes": ["The conduction bands are as low at the zone-boundary point k = (0.5, 0.5, −0.5), to within 0.01 eV."]}, "run_times": {"this_property": ["HSE06 single point with band energies, 2 runs (8 atoms): 52 s (12 k-points, bands at 5 k-points) and 2.0 min (36 k-points, bands at 7 k-points) on 16 vCPUs (Intel Xeon).", "HSE06+SOC single point with band energies (8 atoms, 12 k-points, bands at 5 k-points): 5.7 min on 16 vCPUs (Intel Xeon).", "Together these used 2.3 vCPU-hours."]}}